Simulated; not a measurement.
{"formula": "Ag2BiScSe4", "space_group": "P2/m", "property": "Seebeck coefficient against doping and temperature", "of": {"carriers": "electrons"}, "method": {"name": "Boltzmann equation at a constant relaxation time, on r²SCAN's bands with spin–orbit coupling", "program": "The DFT code and BoltzTraP2 26.3.1", "known_error": "In our tests on 18 doped crystals with gaps under 1 eV in r²SCAN, it missed 76 measured coefficients by 24 μV/K in the median, and nine in ten by under 100."}, "notes": ["BoltzTraP2 interpolated the bands from 646 k-points that symmetry leaves distinct, and misses further points near the edges by about 1 meV.", "The undoped values hang on the gap, and the coefficient above all on the assumption that electrons and holes have the same relaxation time. At 300 K they hold only for a perfect crystal, since a real one's defects can outnumber so few carriers.", "Each mass is that of one parabolic band with as many electrons and the same conductivity or Seebeck coefficient. Those are of the electrons alone, and count the undoped crystal's own among them.", "The values without an axis are for grains of all orientations side by side. In so low a symmetry the axes are the conductivity's principal ones, which are found anew at each doping and temperature.", "While one sign of carrier conducts, the coefficient depends on how the relaxation time changes with energy, and not on its length. The second set of values has scattering in proportion to the density of states, which in doped crystals missed measurements by more, nearly always falling short, and sometimes had the wrong sign.", "Doping only moves the Fermi level in the static crystal's bands, which is crude at 10²¹ per cm³. Phonon drag and polarons are left out, and whether the crystal can be so doped or so heated isn't calculated.", "The remaining notes are on the crystal's structure and ground state.", "r²SCAN puts Cu's and Ag's filled d levels too high, so such a compound's gap is typically 0.6 to 1.1 eV too narrow, and can close.", "With spin–orbit coupling a gap in r²SCAN is usually too narrow, so it needn't be nearer the real one than the gap without."], "caution": "Some of these results are doubtful; see the notes after them.", "structure": {"cell": {"a": 6.968, "b": 4.046, "c": 7.096, "beta": 109.87}, "sites": [["Ag", "1a", 0, 0, 0], ["Ag", "1f", 0, 0.5, 0.5], ["Bi", "1e", 0.5, 0.5, 0], ["Sc", "1g", 0.5, 0, 0.5], ["Se", "2m", 0.2508, 0, 0.7313], ["Se", "2n", 0.2623, 0.5, 0.267]], "relaxed_in": "r²SCAN", "starting_structure": "a calculated one from the Alexandria database"}, "values": {"net_doping_per_cm3": [1e+18, 1e+19, 1e+20, 1e+21], "seebeck_coefficient_microvolt_per_K": {"300 K": [-410, -241, -138, -43], "600 K": [-520, -396, -224, -79], "900 K": [-36, -372, -276, -107]}, "seebeck_coefficient_with_scattering_by_density_of_states_microvolt_per_K": {"300 K": [-277, -108, -23, -8], "600 K": [-287, -234, -88, -20], "900 K": [177, -132, -147, -35]}, "seebeck_coefficient_by_axis_microvolt_per_K": {"best conducting": {"300 K": [-396, -230, -149, -44], "600 K": [-494, -391, -235, -82], "900 K": [96, -345, -284, -110]}, "second": {"300 K": [-431, -261, -136, -41], "600 K": [-558, -412, -222, -76], "900 K": [-220, -415, -274, -105]}, "third": {"300 K": [-408, -234, -124, -43], "600 K": [-505, -381, -211, -78], "900 K": [-115, -354, -266, -104]}}, "conductivity_over_relaxation_time_1e18_per_ohm_m_s": {"300 K": [0.12, 1.1, 9.4, 67], "600 K": [0.098, 0.89, 8.2, 59], "900 K": [0.46, 0.83, 6.8, 51]}, "conductivity_over_relaxation_time_by_axis_1e18_per_ohm_m_s": {"best conducting": {"300 K": [0.14, 1.3, 10, 83], "600 K": [0.11, 0.99, 9.5, 74], "900 K": [0.7, 1.0, 8.1, 63]}, "second": {"300 K": [0.11, 1.1, 10, 73], "600 K": [0.11, 0.98, 9.0, 64], "900 K": [0.37, 0.87, 7.4, 55]}, "third": {"300 K": [0.099, 0.96, 7.5, 44], "600 K": [0.077, 0.69, 6.1, 40], "900 K": [0.32, 0.61, 4.8, 34]}}, "undoped_seebeck_coefficient_microvolt_per_K": {"300 K": 47, "600 K": 28, "900 K": 44}, "undoped_seebeck_coefficient_with_scattering_by_density_of_states_microvolt_per_K": {"300 K": 227, "600 K": 268, "900 K": 208}, "undoped_seebeck_coefficient_by_axis_microvolt_per_K": {"best conducting": {"300 K": 458, "600 K": 239, "900 K": 166}, "second": {"300 K": -537, "600 K": -314, "900 K": -144}, "third": {"300 K": -303, "600 K": -158, "900 K": -40}}, "undoped_conductivity_over_relaxation_time_1e18_per_ohm_m_s": {"300 K": 0.00011, "600 K": 0.043, "900 K": 0.47}, "undoped_conductivity_over_relaxation_time_by_axis_1e18_per_ohm_m_s": {"best conducting": {"300 K": 0.00018, "600 K": 0.073, "900 K": 0.74}, "second": {"300 K": 8.6e-05, "600 K": 0.03, "900 K": 0.35}, "third": {"300 K": 7.2e-05, "600 K": 0.028, "900 K": 0.31}}, "undoped_carriers_of_each_sign_per_cm3": {"300 K": 440000000000000.0, "600 K": 2.1e+17, "900 K": 2.7e+18}, "fermi_level_above_the_conduction_band_bottom_eV": {"300 K": [-0.04, 0.03, 0.12, 0.3], "600 K": [-0.18, -0.06, 0.08, 0.28], "900 K": [-0.26, -0.17, 0.01, 0.25]}, "conductivity_mass_in_electron_masses": {"300 K": [0.24, 0.25, 0.3, 0.42], "600 K": [0.31, 0.32, 0.34, 0.47], "900 K": [0.4, 0.4, 0.42, 0.56]}, "seebeck_mass_in_electron_masses": {"300 K": [0.52, 0.63, 1.2, 1.4], "600 K": [1.1, 1.1, 1.3, 1.4], "900 K": [1.3, 1.3, 1.3, 1.3]}, "highest_power_factor_over_relaxation_time_1e10_W_per_m_K2_s": {"300 K": 21, "600 K": 52, "900 K": 72}, "doping_at_that_power_factor_per_cm3": {"300 K": 3e+20, "600 K": 3e+20, "900 K": 4e+20}, "seebeck_coefficient_at_that_power_factor_microvolt_per_K": {"300 K": -98, "600 K": -144, "900 K": -167}, "with_a_coefficient_of_at_least_100_microvolt_per_K": {"highest_power_factor_over_relaxation_time_1e10_W_per_m_K2_s": {"300 K": 21}, "doping_at_that_power_factor_per_cm3": {"300 K": 2e+20}, "seebeck_coefficient_at_that_power_factor_microvolt_per_K": {"300 K": -101}}, "gap_of_these_bands_eV": 0.47}, "ground_state": {"method": "r²SCAN", "program": "dft", "energy_above_hull_meV_per_atom": 35, "magnetic_order": "none"}, "notes_on_the_results": {"notes": ["The undoped crystal's own electrons and holes change the coefficient by 10 μV/K or more up to 10¹⁸ per cm³ at 600 K and up to 10¹⁹ at 900 K, and the second set's often at heavier doping and lower temperature too. Those values hang on the gap, and on giving electrons and holes the same relaxation time. r²SCAN usually makes a gap too narrow. HSE06 gives these bands a gap of 0.70 eV.", "The bands have a gap of 0.47 eV, against a gap of 0.64 eV without spin–orbit coupling.", "Within 0.3 eV of their bottom, the conduction bands have minima at the zone-boundary point k = (0, 0, 0.5) (one valley), at the zone-boundary point k = (0.5, 0.5, 0) (one valley, 0.02 eV higher), at a point near k = (0.22, 0.22, −0.23) (4 valleys, 0.09 eV higher), at the zone-boundary point k = (0.5, 0, 0) (one valley, 0.13 eV higher) and further off at other points. Here k is in the reciprocal axes of the conventional cell. Valleys with a barrier of under 15 meV between them count as one.", "The highest power factor is sought among the dopings of 10¹⁷ to 10²¹ per cm³ that give the coefficient the carriers' own sign, and leave the Fermi level within 0.5 eV of the gap. At 300 K its coefficient is under 100 μV/K in size, so the carriers' own conduction of heat would leave a poor thermoelectric."]}, "run_times": {"this_property": ["r²SCAN+SOC single point with band energies, 5 runs (8 atoms, 96 k-points): from 14 s (bands at 53 k-points) to 34 s (bands at 265 k-points) on 16 vCPUs (AMD EPYC), summing to 1.8 min.", "BoltzTraP2, band interpolation and Boltzmann transport (8 atoms, 6 bands, 646 irreducible k-points): 36 s on 4 vCPUs (AMD EPYC).", "BoltzTraP2, band interpolation and search for valleys (8 atoms, 6 bands, 646 irreducible k-points): 30 s on 4 vCPUs (AMD EPYC).", "Together these used 33 vCPU-minutes."]}}